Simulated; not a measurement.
{"formula": "Gd3MnAlS7", "space_group": "P6_3", "property": "surface energy and band edges", "of": {"face": "(1 2 -3 0)", "termination": "2 S, with S at 0.34 Å beneath it as cut"}, "method": {"name": "r²SCAN on a slab, with HSE06 for the band edges that are marked so", "program": "dft", "known_error": "Magnets with a gap are untested, and on ten faces of other crystals ionisation energies were on average 0.8 eV too low in r²SCAN and 0.4 eV off in HSE06, and up to 1.7 and 1.1 too low."}, "notes": ["The slab was started in the crystal's magnetic order, and no other was tried at the face.", "The band edges are the crystal's own, and leave out the face's states in the gap.", "The moments are sizes, for each element's outermost atoms, however deep those lie. Each is within a sphere whose radius is about 0.4 of its atom's shortest bond, so a change in that bond at the face changes the value by that alone.", "The cut isn't flat, but goes round some atoms.", "The slab's atoms weren't shaken in DFT, so any distortion that orders the orbitals at the face may have been missed. In our tests with a U on six faces whose ions have a choice of orbitals, shaking lowered two surface energies, by 12 and 23%.", "The slab is bare and stoichiometric. A learned potential (PET-OMat, with Tb for Gd) chose its cut and starting positions, from which r²SCAN relaxed it, with its middle held. A reconstruction may have been missed.", "The remaining notes are on the crystal's structure and ground state.", "r²SCAN can choose the wrong magnetic order, or give one to a crystal that really has none."], "caution": "Some of these results are doubtful; see the notes after them.", "structure": {"cell": {"a": 9.764, "c": 6.155}, "sites": [["Gd", "6c", 0.1512, 0.3791, 0], ["Mn", "2a", 0, 0, 0.3169], ["Al", "2b", "1/3", "2/3", 0.423], ["S", "2b", "1/3", "2/3", 0.7856], ["S", "6c", 0.1016, 0.2407, 0.582], ["S", "6c", 0.0941, 0.5732, 0.27]], "relaxed_in": "r²SCAN", "starting_structure": "a calculated one from the Materials Project", "slab": {"atoms": 144, "thickness_A": 19.2, "surface_cell": {"a": 6.16, "b": 25.83, "gamma": 90.0}}}, "values": {"surface_energy_J_per_m2": 0.76, "ionisation_energy_eV": 5.98, "electron_affinity_eV": 4.22, "ionisation_energy_hse06_eV": 6.61, "electron_affinity_hse06_eV": 3.78, "gap_at_face_eV": 0.87, "filled_surface_states_above_valence_top_eV": 0.73, "empty_surface_states_below_conduction_bottom_eV": 0.16, "tensile_surface_stress_averaged_over_directions_N_per_m": -0.1, "outer_atoms_move_out_from_slab_middle_A": {"S": {"least": -0.41, "greatest": -0.07}}, "moment_within_spheres_of_topmost_atoms_μB": {"Gd": 6.94, "Mn": 4.06}, "their_moment_within_spheres_in_the_crystal_μB": {"Gd": 6.98, "Mn": 4.18}}, "ground_state": {"method": "r²SCAN", "program": "dft", "energy_above_hull_meV_per_atom": 2, "magnetic_order": "antiferromagnetic"}, "notes_on_the_results": {"notes": ["Relaxing forms new Al–S bonds of 2.38 Å in place of severed ones.", "It moves Al atoms by up to 1.4 Å, so the values are of a face that has rearranged, and may no longer end as it was cut.", "The cut breaks 12.6 Gd–S (2.79 to 3.01 Å), 2.5 Mn–S (2.50 to 2.61 Å) and 1.3 Al–S (2.25 Å) bonds per nm², besides 2.5 Gd–Mn (3.42 Å) contacts, for the two new faces together.", "The remaining notes are on the crystal's structure and ground state.", "Without a U, the gap in r²SCAN of a compound with moments on an open d shell can be several times too narrow."]}, "run_times": {"this_property": ["The learned potential PET-OMat, first guess at the structure, which DFT may not use (48 atoms): 14 s on 4 vCPUs (AMD EPYC).", "The learned potential PET-OMat, screening and relaxations of candidate slabs, 6 runs: from 10 s (at most 96 atoms) to 6.5 min (at most 96 atoms, 7 faces) on 16 vCPUs, summing to 20 min.", "r²SCAN relaxation in a fixed cell, 4 runs (spin-polarised, cell with vacuum): from 88 s (48 atoms, 6 k-points, 6 steps) to 7.5 min (144 atoms, 3 k-points, 6 steps) on 16 vCPUs (Intel Xeon), summing to 21 min.", "r²SCAN single point, 13 runs (spin-polarised): from 29 s (48 atoms, 4 k-points, cell with vacuum) to 17 min (240 atoms, 4 k-points, cell with vacuum) on 16 vCPUs (Intel Xeon), summing to 54 min.", "r²SCAN single point (240 atoms, 4 k-points, spin-polarised, cell with vacuum): 5.1 min on 32 vCPUs (AMD EPYC).", "r²SCAN single point with band energies, 3 runs (spin-polarised): from 40 s (48 atoms, 8 k-points, bands at 1 k-point) to 15 min (96 atoms, 12 k-points, bands at 17 k-points, cell with vacuum) on 16 vCPUs (Intel Xeon), summing to 31 min.", "HSE06 single point with band energies (48 atoms, 6 k-points, bands at 3 k-points, spin-polarised): 3.5 min on 32 vCPUs (Intel Xeon).", "HSE06 single point (96 atoms, 3 k-points, spin-polarised, cell with vacuum): 13 min on 32 vCPUs (Intel Xeon).", "HSE06 single point (48 atoms, 4 k-points, spin-polarised, cell with vacuum): 3.1 min on 16 vCPUs (Intel Xeon).", "r²SCAN single point, out of memory, 2 runs (240 atoms, 20 k-points, spin-polarised, cell with vacuum): 22 to 75 s each on 16 vCPUs (Intel Xeon).", "Together these used 46 vCPU-hours.", "These runs were for 5 cuts of its faces together."]}}